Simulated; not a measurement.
{"property": "binding energies and charge levels of a defect pair", "host": "wurtzite GaN", "formula": "GaN", "space_group": "P6_3mc", "defect": "Al on a site of Ga next to Al on a site of Ga", "symbol": "Al_Ga–Al_Ga", "method": "The defects' values and the gaps are calculated by DFT, and not measured. The main ones are the hybrid HSE06's, with r²SCAN's beside them where those were obtained. The program is the DFT code, a plane-wave PAW code, at 420 eV, with one mean-value k-point in each supercell. In every functional the cell is held at r²SCAN's lattice, and the host's sites and the distances between them are r²SCAN's. At each charge r²SCAN relaxed many starts in the small cell (sites, bonds made or broken, spins and random moves), and the best of those in the main cell. HSE06 then relaxed the best few at the charges that might be stable, with further starts where a carrier might settle on one atom. Charged cells have Kumagai and Oba's correction (Phys. Rev. B 89, 195205), by our own code, with the static permittivity. Band edges are the perfect crystal's in the same functional, a hybrid's from a coarse mesh plus r²SCAN's change to a fine one, and they aren't shifted to the measured gap. As a check of the size, r²SCAN's lowest structures were relaxed again in the large cell. There is no spin–orbit coupling, dispersion term or vibrational energy. Each run's spin is collinear and fixed. Open shells with no net spin were tried only on dangling bonds in a covalent crystal, or where some moments had turned over by themselves. Holes on separate anions were mostly tried only with parallel spins, so their net spin is undecided.", "known_error": "Against 60 measured levels of pairs, most of them in Si and none a deep one in an oxide, this method's HSE06 missed by 0.09 eV on average and by at most 0.42, so close levels or spins may be in the wrong order, and 14 of the 60 came out metastable or at or beyond a band's edge. Against 18 measured binding energies HSE06 missed by 0.21 eV on average and by at most 0.74, nearly always binding too strongly. Other functionals' values weren't checked against measurements. Levels in wide-gap oxides and nitrides are probably less sure, since they move with the share of exact exchange. The large cell moved about 95% of r²SCAN's levels and bindings by 0.09 eV or less, though it tends to move a layered host's further. Searching 61 defects again, with three times the random moves, found a lower state in HSE06 for 5 of them, by 0.2 to 0.5 eV, and at 7 of 183 stable charges.", "definitions": "The two parts are nearest neighbours of their kinds of site, and an interstitial lies beside its partner or on an atom beside it. A binding energy is the separate parts' energy less the pair's, so it's positive where they attract. At a fixed charge the parts share it in the cheapest way that their counted states allow, which may leave a hole (h⁺) or an electron (e⁻) to the crystal. At a given Fermi level each has its own stable charge, and electrons come and go at that level. A neutral defect is the lowest of its neutral state and its charged ones with their carriers given to the crystal, at the band's edge or self-trapped. Each charge has the lowest sites, shape and spin that were found for it, so a level may join states on unlike sites. Levels are thermodynamic. Stable charges, structures and unlabelled values are HSE06's. A level at or just beyond an edge is of a localised state, and may lie inside the real gap, above all where HSE06's is too narrow. Another functional's values are for the same charges, from its own valence band, and may lie outside its own gap. They're left out where no such state was obtained in it, or its lowest isn't counted. A state isn't counted if a carrier has over 30% of its weight spread on the far half of the atoms, so shallow, hydrogen-like levels are missing, and such a donor or acceptor shows as charged across the gap. Nor is one in which the host breaks down at an extreme charge, by joining its anions with more holes than the parts bring or by further atoms leaving their sites, though most that have a milder charge's shape do count, as do most pairs with v_O at +2. Such states weren't searched in full. A state's energy is its cell's less the perfect cell's, with its electrons exchanged at the valence band's top and no reservoir for its atoms. Its nearest atoms are in Å from its middle. An atom's moment is the spin in its share of the cell, which can be a neighbour's dangling bond's. A small v is a vacancy.", "notes_with_values_in_HSE06_unless_they_name_another_method": [], "band_gap_eV": {"HSE06": 3.2, "r2SCAN": 2.35}, "binding_energies": {"at_fixed_charge": [{"reaction": "Al_Ga(0) + Al_Ga(0) → Al_Ga–Al_Ga(0)", "binding_eV": {"HSE06": -0.01, "r2SCAN": 0.0, "r2SCAN_in_the_large_cell": 0.0}}], "by_fermi_level_in_HSE06": [{"fermi_level": "the valence band's top", "reaction": "Al_Ga(0) + Al_Ga(0) → Al_Ga–Al_Ga(0)", "binding_eV": {"HSE06": -0.01}}, {"fermi_level": "mid-gap", "reaction": "Al_Ga(0) + Al_Ga(0) → Al_Ga–Al_Ga(0)", "binding_eV": {"HSE06": -0.01}}, {"fermi_level": "the conduction band's bottom", "reaction": "Al_Ga(0) + Al_Ga(0) → Al_Ga–Al_Ga(0)", "binding_eV": {"HSE06": -0.01}}], "between_neutral_defects_in_HSE06": {"binding_eV": {"HSE06": -0.01}, "with_their_carriers_in_the_crystal": []}, "further_apart_in_r2SCAN": {"charge": 0, "about": "Some pairings beyond nearest neighbours, on the nearest pair's kinds of site, each relaxed once at its spin, with no search. A negative energy means that it's bound more strongly.", "pairings": [{"sites_apart_Å": 4.5, "energy_above_the_nearest_pair_eV": {"r2SCAN": -0.01}}, {"sites_apart_Å": 4.5, "energy_above_the_nearest_pair_eV": {"r2SCAN": 0.0}}]}}, "stable_charges_in_HSE06": [0], "charge_transition_levels": [], "parts_alone": {"Al_Ga": {"stable_charges_in_HSE06": [0], "charge_transition_levels": []}}, "states": [{"method": "HSE06", "charge": 0, "stable_for_fermi_levels_eV": [0.0, 3.2], "net_spin_μB": 0, "structure": "One Al lies on a 4-fold site of Ga, with 4 N at 1.90 to 1.91 Å. One Al lies on a 4-fold site of Ga, with 4 N at 1.89 to 1.91 Å. Those two atoms are 3.15 Å apart.", "energy_eV": {"HSE06": 6487.472}, "of_which_Kumagai_Oba_correction_eV": 0, "nearest_atoms": ["Al 0.79 -0.46 1.29", "Al -0.79 0.46 -1.29", "N 0.76 -0.44 -1.91", "N 2.35 0.44 0.68", "N 0.80 -2.25 0.68", "N -2.34 -0.44 -1.91", "N -0.79 2.25 -1.91", "N -0.76 0.44 0.63", "N 0.79 -0.46 3.19"]}], "search": {"charges_tried": [-2, -1, 0, 1, 2], "r2SCAN_relaxations_in_the_small_cell": 145, "r2SCAN_relaxations_in_the_main_cell": 5, "HSE06_relaxations": 3}, "host_crystal": {"lattice": "relaxed in r²SCAN", "primitive_cell_Å": ["3.1830 0.0000 0.0000", "-1.5915 2.7566 0.0000", "0.0000 0.0000 5.1833"], "atoms_Å": ["Ga 0.0000 1.8377 0.0001", "Ga 1.5915 0.9189 2.5917", "N 0.0000 1.8377 1.9530", "N 1.5915 0.9189 4.5447"], "static_permittivity_in_r2SCAN_xx_yy_zz": [9.6, 9.6, 10.6], "supercells": {"small": {"atoms": 72, "nearest_image_Å": 9.9}, "main": {"atoms": 156, "nearest_image_Å": 12.6, "matrix": [[3, -1, 1], [-2, -3, 2], [1, -2, -2]], "k_point": [0.23, 0.27, 0.25]}, "large": {"atoms": 312, "nearest_image_Å": 16.4}}}, "run_times": ["search of many r²SCAN relaxations, four at a time, in the small cell, 6 runs (72 atoms): 277 to 739 s each on 16 vCPUs (AMD EPYC).", "r²SCAN relaxation, in the main cell, 10 runs: 49 to 160 s each on 8 vCPUs (AMD EPYC).", "HSE06 band edges, in the primitive cell (4 atoms): 11 s on 32 vCPUs (AMD EPYC).", "r²SCAN band edges, in the primitive cell, 2 runs (4 atoms): 6 to 9 s each on 32 vCPUs (AMD EPYC).", "HSE06 relaxation, in the main cell, 4 runs: 6 to 31 s each on one H100.", "r²SCAN relaxation, in the large cell: 58 s on 32 vCPUs (AMD EPYC).", "r²SCAN relaxation, in the large cell: 6 s on one H100."]}